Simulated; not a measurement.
{"formula": "Li2TcI6", "space_group": "R-3", "property": "effective masses", "method": {"name": "r²SCAN+rVV10 without spin–orbit coupling or phonons, as the bare bands' conductivity masses, averaged over each edge's carriers at 300 K", "program": "The DFT code and BoltzTraP2 26.3.1"}, "notes": ["A carrier's mass is the harmonic mean over directions.", "The distance to the next band is the least at one k-point, among the states within 0.1 eV of the edge.", "The masses are averaged over magnetic domains.", "Spin–orbit coupling on its heavy atoms can change the masses markedly.", "The moments are held in their order, which a real crystal may have lost at 300 K. Another order, even of nearly the same energy, can halve or double a heavy mass.", "The remaining notes are on the crystal's structure and ground state.", "Without a U, the gap in r²SCAN+rVV10 of a compound with moments on an open d shell can be several times too narrow.", "With spin–orbit coupling a gap in r²SCAN+rVV10 is usually too narrow, so it needn't be nearer the real one than the gap without.", "r²SCAN+rVV10 can choose the wrong magnetic order, or give one to a crystal that really has none."], "caution": "Some of these results are doubtful; see the notes after them.", "values": {"electron_mass_mₑ": 3.1, "electron_masses_by_direction_mₑ": {"in the ab plane": 3.3, "along c": 2.8}, "electron_density_of_states_mass_mₑ": 4.6, "effective_density_of_conduction_states_at_300_K_per_cm3": 2.4e+20, "distance_to_the_next_conduction_band_of_its_spin_eV": 0.02, "hole_mass_mₑ": 1.3, "hole_masses_by_direction_mₑ": {"in the ab plane": 2.7, "along c": 0.64}, "hole_density_of_states_mass_mₑ": 1.7, "effective_density_of_valence_states_at_300_K_per_cm3": 5.7e+19, "distance_to_the_next_valence_band_of_its_spin_eV": 0.03}, "structure": {"cell": {"a": 7.106, "c": 19.9}, "sites": [["Li", "6c", 0, 0, 0.3315], ["Tc", "3a", 0, 0, 0], ["I", "18f", 0.0051, 0.3158, 0.0809]], "relaxed_in": "r²SCAN+rVV10", "starting_structure": "a calculated one, made by putting other elements into a structure from the Materials Project or the Crystallography Open Database and relaxing it with the learned potential PET-OMat"}, "ground_state": {"method": "r²SCAN+rVV10", "program": "dft", "energy_above_hull_meV_per_atom": 0, "magnetic_order": "antiferromagnetic"}, "notes_on_the_results": {"notes": ["The magnetic cell is twice as large as the crystal's primitive cell. That folds the bands, so the next band can be the same one, brought from another wavevector."], "on_the_method": {"known_error": "We have no test on magnets or on bands as narrow as its electrons', whose masses depend strongly on the functional, and whose real carriers often hop as small polarons."}}, "run_times": {"this_property": ["r²SCAN+rVV10 single point with band energies, 6 runs (18 atoms, 100 k-points, spin-polarised): from 54 s (bands at 50 k-points) to 4.4 min (bands at 286 k-points) on 16 vCPUs, summing to 15 min.", "BoltzTraP2, band interpolation and Boltzmann transport (18 atoms, 20 bands, 641 irreducible k-points): 41 s on 4 vCPUs (AMD EPYC).", "Together these used 4.0 vCPU-hours."]}}